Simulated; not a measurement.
{"formula": "Cu4OF5", "space_group": "P2/c", "property": "orbital make-up of the electronic states", "method": {"name": "r²SCAN+U (U = 3 eV on Cu), with Löwdin's projections of the states", "program": "our DFT code", "known_error": "In our tests on eleven compounds of Cr to Ni, VASP's U, which acts on other orbitals than our DFT code's, gave the d states 1 to 9 points more of the valence edge, in one made the lowest empty state another band's, and moved the d states' centre up by up to 0.4 eV and the anion's p down by up to 0.6 in the five where those were compared, while another choice of orbitals often changes a share by 10 to 60% of itself."}, "notes": ["Our DFT code projects the states on free atoms' orbitals, made orthogonal by Löwdin's method, and our own script averages over energy, so counts and shares are approximate.", "A shell's centre is the mean energy of the middle 80% of its filled states, over all its element's atoms, and its marks are the means around their 10% and 90% points. Its count includes its share of the bonds, so a formally empty shell has one too.", "What a shell has below the lowest energy that is counted, as in the 2s bands of N, O and F, is left out, so its count can be short.", "Energies are from the valence-band top, and states are counted down to −12 eV. A shell may have gaps between its marks, so its centre is a mean and needn't be a level. Weight in a distant band can pull a mark far out, and the centre too.", "The U lowers the filled states of the shell that it acts on and raises the empty ones, so these figures depend on its size.", "The shares of the highest filled and the lowest empty state are means over any states that are degenerate with them. Those within 0.3 eV can differ, since a flatter band nearby can outweigh that state.", "The rest of the states lies in shells that aren't named, such as most elements' outer s, or in no orbital, as between the atoms. Most metals' empty p shells aren't projected on, so their neighbours' counts and shares take in part of that weight.", "The remaining notes are on the crystal's structure and ground state.", "In our tests on five chlorides and bromides, the gap in r²SCAN with a U was up to 1.5 eV too narrow. We have tested no fluoride, whose gap may be several eV too narrow.", "r²SCAN+U can choose the wrong magnetic order, or give one to a crystal that really has none.", "With a U, an order of the d orbitals can distort a crystal far more than it really does."], "caution": "The crystal's structure or ground state is in some doubt; see the notes after the results.", "structure": {"cell": {"a": 6.716, "b": 5.046, "c": 8.846, "beta": 129.71}, "sites": [["Cu", "4g", 0.2308, 0.0497, 0.4553], ["Cu", "4g", 0.2343, 0.4896, 0.2382], ["O", "2e", 0, 0.3009, 0.25], ["F", "2f", 0.5, 0.6768, 0.25], ["F", "4g", 0.0025, 0.2334, 0.931], ["F", "4g", 0.4927, 0.2199, 0.4203]], "relaxed_in": "r²SCAN+U (U = 3 eV on Cu)", "starting_structure": "a calculated one from the Alexandria database"}, "values": {"filled_shells": {"Cu 3d": {"electrons_per_atom": 9.3, "centre_eV": -3.94, "lower_mark_eV": -6.7, "upper_mark_eV": -2.4}, "O 2p": {"electrons_per_atom": 5.2, "centre_eV": -4.6, "lower_mark_eV": -7.4, "upper_mark_eV": -1.9}, "F 2p": {"electrons_per_atom": 5.7, "centre_eV": -5.84, "lower_mark_eV": -7.7, "upper_mark_eV": -3.3}}, "shares_within_0.3_eV_of_the_valence_band_top_percent": {"Cu 3d": 83, "O 2p": 7, "F 2p": 5, "the rest": 5}, "shares_within_0.3_eV_of_the_conduction_band_bottom_percent": {"Cu 3d": 75, "F 2p": 10, "O 2p": 10, "the rest": 6}, "shares_of_the_highest_filled_state_percent": {"Cu 3d": 79, "O 2p": 11, "F 2p": 6, "the rest": 4}, "shares_of_the_lowest_empty_state_percent": {"Cu 3d": 80, "F 2p": 12, "O 2p": 1, "the rest": 8}}, "ground_state": {"method": "r²SCAN+U", "program": "our DFT code", "energy_above_hull_meV_per_atom": 81, "magnetic_order": "antiferromagnetic", "kind_of_order_is_decided_in_this_method": false}, "notes_on_the_results": {"notes": ["The remaining notes are on the crystal's structure and ground state.", "The crystal's relaxation began in space group Pmmn with 20 atoms in the primitive cell, and didn't keep that symmetry.", "The magnetic order is undecided, since the lowest states are too close to rank with confidence.", "The electrons with a U may settle in several states, and this is the lowest that a search found in this cell."]}, "run_times": {"this_property": ["Our DFT code, r²SCAN+U single point with density of states (40 atoms, 112 k-points, 462-point k-mesh for the density of states, spin-polarised): 7.7 min on 16 vCPUs (AMD EPYC)."]}}